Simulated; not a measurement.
{"fragment": "Ir(C2H4)", "formula": "IrC2H4", "covered_by": "AlCl*, 6 in the cell, or 5.9 a nm²", "face": "IrAl(110)", "about": "Part of a network of reactions for the thermal atomic layer deposition of IrAl on itself. The slab was cut from the crystal at rev-vdW-DF2's lattice (a = 3.006 Å), and is 6.5 Å thick, with its lowest 50% of atoms held and Al and Ir outermost. In rev-vdW-DF2 it had the lowest surface energy, by only 1 to 3%, of 8 endings of 5 low-index faces that aren't polar, each in its smallest cell, at chemical potentials midway between those of the film's equilibria with its two neighbouring solids. In rev-vdW-DF2's tests of this slab with Cl, CO and an adatom, a finer k-mesh than the energies' moved an energy of adsorption by up to 0.04 eV (2.2%), a wider cell (where the site was the same) by 0.02 eV (1.0%), and more held layers by 0.08 eV (4.1%), where the percentages are of those energies' mean size.", "method": "Plane-wave PAW DFT in our DFT code. rev-vdW-DF2 made the structures and vibrations, from starts that learned potentials proposed, and r²SCAN+rVV10, optB88-vdW and RPBE are single points on those structures. optB88-vdW is close kin to rev-vdW-DF2, so their agreement shows little. RPBE has no dispersion, so it binds large fragments too weakly, to the slab and to each other. A star marks what is adsorbed. Energies are electronic, with no zero-point energy unless they say so. PET-MAD ran with D3 dispersion. The slab is Al32Ir32, with its lowest 32 atoms held, in a cell of 1.02 nm² by 25 Å, with a dipole correction. Its k-mesh is 2×2 shifted for structures and 3×3 for energies, which are extrapolated from a Gaussian smearing of 0.2 eV. Each energy had a search for lower electronic states. rev-vdW-DF2's also tested for a magnet, and the other methods have spin only where it found one. In a bond or a structure the slab's atoms are marked (s) and the layer's (l), and z is from the slab's highest atom under the layer alone. Atoms count as bonded within 1.22 times the sum of their covalent radii plus 0.1 Å, and hollows of different stacking aren't told apart. Wavenumbers are with the slab held still, so by the reduced mass the stretch of a bond to one of its atoms is too low, by up to about half where that atom is much the lighter. The layer is held still too, so the stretch of a heavy atom's bond to one of its light atoms can be several times too low. The layer's copies are spectators, and whatever the equation names is added to them. Every structure has that same count, which stay whole on the slab but are arranged anew, and its energy is taken against the layer alone, as its own search arranged it, which needn't be the lowest way. What is added can squeeze the spectators into the rest of a small cell, which can cost more than on a wide face at this coverage. Only a metal atom that is added, bare or in a complex, may bond to spectators, and not if one of its ligands is their like. Any other bond to one counts as another species, and so as another step. Whether such a layer would form, or last at a process's temperature, isn't tested here.", "the_layer_alone_in_rev-vdW-DF2": {"copies_by_their_bonds": {"Al to 2 Al and 2 Ir": 6}, "contacts_of_bonding_length_between_copies": {"Al–Al": 1, "Al–Cl": 2}}, "known_errors": ["Against 9 binding energies of H, O and small molecules on Ru, Rh and Ir, derived from measurements, the mean absolute error was 0.33 eV (29% of the mean size) in rev-vdW-DF2, 0.49 (43%) in r²SCAN+rVV10, 0.33 (29%) in optB88-vdW and 0.29 (25%) in RPBE. In rev-vdW-DF2, all of them were too strong. RPBE's error is mostly that of NH₃ and two alkanes, which it binds too weakly or not at all. In rev-vdW-DF2, 7 differences between them of over 0.2 eV (0.61 on average) were 25% off, and 100% had the right sign. So rev-vdW-DF2 missed our pass mark (0.2 eV and 25%, with differences under 50% off and 85% right in sign). Trends between faces are barely tested. No measured case had a halogen, a precursor or a large ligand, or was on Mo or a compound.", "In all 26 whole reactions that were checked against tabulated enthalpies (of metal halides, carbonyls and RuO₄), all four methods put the way from the gaseous precursor to the film too far uphill, by a mean 1.6 to 1.9 eV a molecule (47% to 57% of the mean size). Their spread doesn't show this error, and how it's shared among the steps is unknown.", "That check is of clean faces. Among spectators only two values were checked, water's binding among O on Ru and CO's barrier to burning among O on Rh (with 0.44 of a layer, against the measured 0.5), and the mean absolute error was 0.18 eV (20% of the mean size) in rev-vdW-DF2, 0.33 (37%) in r²SCAN+rVV10, 0.18 (21%) in optB88-vdW and 0.27 (30%) in RPBE. These are too few for a pass.", "A lower arrangement may exist. A fragment that is no step's reactant has seldom had such a start.", "Of 161 random states and tops on covered faces, a search twice as long from another seed found one lower by over 0.1 eV for 29 (18%), by 1.12 eV at most, and only a higher one for 25. It found one for 1 of the 2 that had none.", "In 14 random cases with no spin in the narrower cells, VASP's r²SCAN+rVV10 gave the saddles' heights over their two ends within 0.008 eV of this program's on average (1.0% of their mean size), and 0.04 eV at worst."], "search": "The learned potential PET-MAD relaxed 72 starts, and then 32 changes to the lowest. Some were set aside, as it bonded to a spectator (23 starts); a spectator broke up (10 starts). Another learned potential relaxed the lowest again. DFT relaxed 3 of the proposed structures.", "reaction": "Ir(solid) + 2 CH4(g) → Ir(C2H4)* + 2 H2(g)", "its_energy_eV": {"covered": {"rev-vdW-DF2": 0.46, "r²SCAN+rVV10": 0.53, "optB88-vdW": 0.42, "RPBE": 1.35, "range": "0.93 eV, 135% of their mean size (0.11 eV without RPBE)", "signs": "agree"}, "clean": {"rev-vdW-DF2": 2.29, "r²SCAN+rVV10": 2.44, "optB88-vdW": 2.2, "RPBE": 2.54}}, "rise_from_the_clean_face_eV": {"rev-vdW-DF2": -1.83, "r²SCAN+rVV10": -1.91, "optB88-vdW": -1.78, "RPBE": -1.19, "range": "0.72 eV, 43% of their mean size (0.13 eV without RPBE)", "signs": "agree"}, "in_rev-vdW-DF2": {"bonded": "Ir to 2 Al and 2 Ir; Ir to a spectator's Al (×2)", "bonded_on_the_clean_face": "Ir to 1 Al and 2 Ir", "bonds_to_the_slab_Å": {"Ir1–Al(s)": [2.54, 2.54], "Ir1–Ir(s)": [3.0, 3.0]}, "own_bonds_Å": {"Ir1–C2": 2.14, "C2–H3": 1.09, "C2–H4": 1.1, "Ir1–C5": 2.14, "C2–C5": 1.44, "C5–H6": 1.09, "C5–H7": 1.09}, "bader_charge_e": -1.83, "bader_charges_e": {"Ir1": -1.65, "C2": -0.15, "H3": 0.03, "H4": 0.03, "C5": -0.15, "H6": 0.03, "H7": 0.03}, "work_function_eV": {"the_layer_alone": 5.34, "with_it": 4.55}, "wavenumbers_cm-1": "76 95 109 129 143 155 421 496 719 817 828 964 983 1132 1194 1405 1444 3002 3005 3066 3086", "to_the_nearest_spectators_Å": ["Ir1–Al(l) 2.40", "Ir1–Al(l) 2.40", "Ir1–Cl(l) 4.43"], "structure_Å": "Ir1 0.00 0.00 1.96; C2 -0.74 0.20 3.96; H3 -0.69 1.16 4.48; H4 -1.72 -0.28 4.01; C5 0.44 -0.63 3.96; H6 1.33 -0.26 4.48; H7 0.33 -1.72 4.01; Al(s) -0.98 -1.38 0.06; Al(s) 0.83 1.18 -0.13; Ir(s) -1.81 1.16 -0.13; Ir(s) 1.70 -1.32 -0.13; Al(l) -0.83 2.25 1.87; Al(l) 2.40 -0.03 1.87; Cl(l) -2.45 -3.46 3.24"}, "run_times": ["a search for a fragment's layers with the learned potential PET-MAD (86 atoms): 1,811 s on 16 vCPUs (AMD EPYC).", "anneals by molecular dynamics, and relaxations with a learned potential, and not DFT (76 atoms): 83 s on one shared H100.", "relaxations with a learned potential, and not DFT, 2 runs (76 to 83 atoms): 1 s each on one shared H100.", "rev-vdW-DF2 relaxation of a slab in our DFT code, 7 runs (76 to 83 atoms): 79 to 402 s each on 16 vCPUs (AMD EPYC, Intel Xeon).", "rev-vdW-DF2 single point on a slab in our DFT code, with a search for lower electronic states, 3 runs (76 to 83 atoms): 31 to 274 s each on 16 vCPUs (AMD EPYC, Intel Xeon).", "a search for a fragment's poses with the learned potential PET-MAD (71 atoms): 287 s on 16 vCPUs (AMD EPYC).", "a search for a fragment's poses among spectators with the learned potential PET-MAD (83 atoms): 304 s on 16 vCPUs (Intel Xeon).", "r²SCAN+rVV10 single point on a slab in our DFT code, with a search for lower electronic states, 2 runs (76 to 83 atoms): 126 to 189 s each on 16 vCPUs (AMD EPYC).", "optB88-vdW single point on a slab in our DFT code, with a search for lower electronic states, 2 runs (76 to 83 atoms): 40 to 49 s each on 16 vCPUs (AMD EPYC).", "RPBE single point on a slab in our DFT code, with a search for lower electronic states, 2 runs (76 to 83 atoms): 43 to 79 s each on 16 vCPUs (AMD EPYC, Intel Xeon).", "rev-vdW-DF2 force constants of an adsorbate by finite differences in our DFT code, 2 runs (83 atoms): 641 to 799 s each on 16 vCPUs (Intel Xeon)."]}